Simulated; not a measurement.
{"formula": "BaPt2Zn3", "space_group": "C2/m", "property": "orbital make-up of the electronic states", "method": {"name": "r²SCAN, with Löwdin's projections of the states", "program": "our DFT code", "known_error": "In our tests on 61 crystals, our DFT code and VASP agreed within 0.05 eV on a centre and 1 point on a share nine times in ten, but another choice of orbitals often changes a share by 10 to 60% of itself, and typically moves a centre by 0.1 eV, or by 0.3 for an early metal's d and 0.7 for a metal's p."}, "notes": ["Our DFT code projects the states on free atoms' orbitals, made orthogonal by Löwdin's method, and our own script averages over energy, so counts and shares are approximate.", "A shell's centre is the mean energy of the middle 80% of its filled states, over all its element's atoms, and its marks are the means around their 10% and 90% points. Its count includes its share of the bonds, so a formally empty shell has one too.", "In our tests against measurement (in arXiv:1505.05245 and arXiv:2007.11150), r²SCAN put the d states of Zn and Cd 1.6 to 3.2 eV too high.", "Energies are from the Fermi level, and states are counted down to −12 eV, or −17 for Ba 5p and Zn 3d. A shell may have gaps between its marks, so its centre is a mean and needn't be a level. Weight in a distant band can pull a mark far out, and the centre too.", "Densities of states are of both spins, and are converged to about 5%, except beside narrow peaks and in dips. Those at the Fermi level are averaged over about 0.1 eV, so beside a steep edge they take in its tail.", "The empty d shell of Ba is projected on for the shares, and not for the counts.", "The d shell of Ba is wide enough to take in part of the neighbours' states, so its weight at the Fermi level can be too high.", "These states are calculated without spin–orbit coupling, which would split Ba 5p and Pt 5d."], "caution": "Some of these results are doubtful; see the notes after them.", "values": {"filled_shells": {"Ba 5p": {"electrons_per_atom": 6.0, "centre_eV": -13.67, "lower_mark_eV": -13.9, "upper_mark_eV": -13.3}, "Pt 5d": {"electrons_per_atom": 9.4, "centre_eV": -3.17, "lower_mark_eV": -5.0, "upper_mark_eV": -2.0}, "Zn 3d": {"electrons_per_atom": 10.0, "centre_eV": -7.4, "lower_mark_eV": -7.9, "upper_mark_eV": -6.8}}, "states_at_the_fermi_level_per_eV_per_atom": 0.35, "mean_states_per_eV_per_atom_in_ranges_from_the_fermi_level": {"−1.5 to 0 eV": 0.31, "−0.3 to 0 eV": 0.36, "0 to 0.3 eV": 0.37, "0 to 1.5 eV": 0.44}, "shares_at_the_fermi_level_percent": {"Ba 5d": 24, "Pt 5d": 19, "Zn 3d": 1, "the rest": 55}, "states_at_the_fermi_level_per_eV_per_atom_of_its_element": {"Ba 5d": 0.51, "Pt 5d": 0.2, "Zn 3d": 0.007}}, "structure": {"cell": {"a": 15.305, "b": 4.36, "c": 8.05, "beta": 113.8}, "sites": [["Ba", "4i", 0.1561, 0, 0.0884], ["Pt", "4i", 0.1664, 0, 0.6239], ["Pt", "4i", 0.4824, 0, 0.8238], ["Zn", "4i", 0.0085, 0, 0.3408], ["Zn", "4i", 0.3162, 0, 0.5505], ["Zn", "4i", 0.4032, 0, 0.3272]], "relaxed_in": "r²SCAN", "starting_structure": "a calculated one from the Alexandria database"}, "ground_state": {"method": "r²SCAN", "program": "our DFT code", "energy_above_hull_meV_per_atom": 37, "magnetic_order": "none"}, "notes_on_the_results": {"notes": ["Within 1.5 eV of the Fermi level the density of states, per eV and atom and averaged over about 0.1 eV, is highest (0.51) at +1.10 eV. Within 1.5 eV of the Fermi level it is lowest (0.25) at −0.45 eV.", "The rest of the states lies in shells that aren't named, such as most elements' outer s, or in no orbital, as between the atoms. At the Fermi level it is so large that the named shells are a poor description. Most metals' empty p shells aren't projected on, so their neighbours' counts and shares take in part of that weight.", "The remaining notes are on the crystal's structure and ground state.", "The crystal lies 37 meV per atom above another structure of this formula, one from our own calculations in space group Pnma."]}, "run_times": {"this_property": ["Our DFT code, r²SCAN single point with density of states, 2 runs (12 atoms, 405 k-points, 2,304-point k-mesh for the density of states): 64 s to 2.4 min each on 16 vCPUs.", "Of these, the runs added for the analysis of the shells (methods run: r²SCAN) used 38 vCPU-minutes.", "Of these, the runs added for the analysis of the Fermi level (methods run: r²SCAN) used 17 vCPU-minutes.", "A calculation may also rest on runs that weren't added for it."]}}